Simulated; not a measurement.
{"formula": "BaBAsO5", "space_group": "P3_121", "property": "Seebeck coefficient against doping and temperature", "of": {"carriers": "holes"}, "method": {"name": "Boltzmann equation at a constant relaxation time, on r²SCAN's bands with spin–orbit coupling", "program": "The DFT code and BoltzTraP2 26.3.1"}, "notes": ["BoltzTraP2 interpolated the bands from 80 k-points that symmetry leaves distinct, and misses further points near the edges by about 1 meV.", "Each mass is that of one parabolic band with as many holes and the same conductivity or Seebeck coefficient.", "While one sign of carrier conducts, the coefficient depends on how the relaxation time changes with energy, and not on its length. The second set of values has scattering in proportion to the density of states, which in doped crystals missed measurements by more, nearly always falling short, and sometimes had the wrong sign.", "The highest power factor is sought among the dopings of 10¹⁷ to 10²¹ per cm³ that give the coefficient the carriers' own sign, and leave the Fermi level within 0.5 eV of the gap.", "Doping only moves the Fermi level in the static crystal's bands, which is crude at 10²¹ per cm³. Phonon drag and polarons are left out, and whether the crystal can be so doped or so heated isn't calculated.", "The remaining notes are on the crystal's structure and ground state.", "The gap in r²SCAN is typically 20 to 30% too narrow, by our tests."], "caution": "Some of these results are doubtful; see the notes after them.", "values": {"net_doping_per_cm3": [1e+18, 1e+19, 1e+20, 1e+21], "seebeck_coefficient_microvolt_per_K": {"300 K": [689, 490, 293, 89], "600 K": [726, 527, 328, 119], "900 K": [740, 542, 342, 132]}, "seebeck_coefficient_with_scattering_by_density_of_states_microvolt_per_K": {"300 K": [672, 475, 288, 117], "600 K": [744, 546, 348, 141], "900 K": [757, 559, 360, 148]}, "seebeck_coefficient_by_axis_microvolt_per_K": {"a": {"300 K": [589, 391, 192, -9], "600 K": [639, 441, 241, 32], "900 K": [676, 478, 280, 93]}, "c": {"300 K": [692, 494, 296, 90], "600 K": [727, 529, 329, 119], "900 K": [741, 542, 343, 132]}}, "conductivity_over_relaxation_time_1e18_per_ohm_m_s": {"300 K": [0.014, 0.14, 1.4, 13], "600 K": [0.013, 0.13, 1.3, 12], "900 K": [0.012, 0.12, 1.2, 11]}, "conductivity_over_relaxation_time_by_axis_1e18_per_ohm_m_s": {"a": {"300 K": [0.00076, 0.0075, 0.065, 0.2], "600 K": [0.00033, 0.0033, 0.03, 0.15], "900 K": [0.00021, 0.0021, 0.02, 0.12]}, "c": {"300 K": [0.041, 0.41, 4.1, 39], "600 K": [0.038, 0.38, 3.8, 36], "900 K": [0.035, 0.35, 3.5, 33]}}, "fermi_level_below_the_valence_band_top_eV": {"300 K": [-0.14, -0.08, -0.02, 0.07], "600 K": [-0.33, -0.21, -0.09, 0.06], "900 K": [-0.53, -0.35, -0.17, 0.05]}, "conductivity_mass_in_electron_masses": {"300 K": [2.0, 2.0, 2.0, 2.1], "600 K": [2.2, 2.2, 2.2, 2.3], "900 K": [2.4, 2.4, 2.4, 2.6]}, "seebeck_mass_in_electron_masses": {"300 K": [4.5, 4.5, 4.5, 3.1], "600 K": [3.0, 3.0, 3.0, 2.2], "900 K": [2.3, 2.2, 2.2, 1.7]}, "highest_power_factor_over_relaxation_time_1e10_W_per_m_K2_s": {"300 K": 16, "600 K": 21, "900 K": 23}, "doping_at_that_power_factor_per_cm3": {"300 K": 4e+20, "600 K": 5e+20, "900 K": 5e+20}, "seebeck_coefficient_at_that_power_factor_microvolt_per_K": {"300 K": 180, "600 K": 192, "900 K": 195}, "gap_of_these_bands_eV": 4.58}, "structure": {"cell": {"a": 7.32, "c": 7.122}, "sites": [["Ba", "3a", 0.3905, 0, "1/3"], ["B", "3a", 0.9037, 0, "1/3"], ["As", "3b", 0.3951, 0, "5/6"], ["O", "3b", 0.9715, 0, "5/6"], ["O", "6c", 0.1438, 0.3225, 0.023], ["O", "6c", 0.1508, 0.5845, 0.3151]], "relaxed_in": "r²SCAN", "starting_structure": "a measured one from the Crystallography Open Database"}, "ground_state": {"method": "r²SCAN", "program": "dft", "energy_above_hull_meV_per_atom": 0, "magnetic_order": "none"}, "notes_on_the_results": {"notes": ["The bands have a gap of 4.58 eV, against a gap of 4.58 eV without spin–orbit coupling.", "Within 0.3 eV of their top, the valence bands have maxima at Γ (one valley).", "The values without an axis are for grains of all orientations side by side. It can conduct under 5% as well in the plane of a and b as it does at best, so the coefficient there is of little use.", "The remaining notes are on the crystal's structure and ground state.", "The crystal's relaxation began in space group P3_1 with 24 atoms in the primitive cell, and ended within 0.03 Å of the higher symmetry of space group P3_121."], "on_the_method": {"known_error": "In our only tests with gaps over 1 eV in r²SCAN, on three oxides and TiCoSb, whose gaps reach 2.2 eV, it fell short of all 14 measured coefficients, typically by a third."}}, "run_times": {"this_property": ["r²SCAN+SOC single point with band energies, 2 runs (24 atoms, 4×4×4 k-mesh): 63 s (bands at 28 k-points) and 3.4 min (bands at 84 k-points) on 16 vCPUs (AMD EPYC).", "BoltzTraP2, band interpolation and Boltzmann transport (24 atoms, 22 bands, 80 irreducible k-points): 5 s on 4 vCPUs (Intel Xeon).", "BoltzTraP2, band interpolation and search for valleys (24 atoms, 22 bands, 80 irreducible k-points): 2 s on 4 vCPUs (Intel Xeon).", "Together these used 71 vCPU-minutes."]}}